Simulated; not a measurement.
{"formula": "RbLi2InBr6", "space_group": "R-3", "property": "effective masses", "method": {"name": "r²SCAN+rVV10 without spin–orbit coupling or phonons, as the bare bands' conductivity masses, averaged over each edge's carriers at 300 K", "program": "The DFT code and BoltzTraP2 26.3.1", "known_error": "In our tests against HSE06 with spin–orbit coupling, r²SCAN's mean masses were 8% off for the electrons of 12 semiconductors and 13% off for the holes of nine, which were mostly too light."}, "notes": ["A carrier's mass is the harmonic mean over directions.", "The distance to the next band is the least at one k-point, among the states within 0.1 eV of the edge.", "A density-of-states mass gives the effective density of states at 300 K, and can lie under the conductivity mass where a band isn't parabolic.", "Spin–orbit coupling on its heavy atoms can change the masses markedly.", "Values are capped at 50 mₑ. A heavier mass is only rough, and the interpolation's noise can make it far too light.", "Coordinates of k are in the reciprocal axes of the conventional cell.", "The remaining notes are on the crystal's structure and ground state.", "The gap of a halide in r²SCAN+rVV10 is typically 25 to 35% too narrow, by our tests."], "caution": "Some of these results are doubtful; see the notes after them.", "structure": {"cell": {"a": 6.759, "c": 24.234}, "sites": [["Rb", "3a", 0, 0, 0], ["Li", "6c", 0, 0, 0.1688], ["In", "3b", 0, 0, 0.5], ["Br", "18f", 0.0043, 0.3297, 0.4373]], "relaxed_in": "r²SCAN+rVV10", "starting_structure": "a calculated one from the Alexandria database"}, "values": {"electron_mass_mₑ": 0.94, "electron_masses_by_direction_mₑ": {"in the ab plane": 0.88, "along c": 1.1}, "electron_density_of_states_mass_mₑ": 0.84, "effective_density_of_conduction_states_at_300_K_per_cm3": 1.9e+19, "conduction_bottom_at": "Γ", "distance_to_the_next_conduction_band_eV": 2.39, "hole_mass_mₑ": 1.9, "hole_masses_by_direction_mₑ": {"in the ab plane": 1.3, "along c": "over 50"}, "hole_density_of_states_mass_mₑ": 10, "effective_density_of_valence_states_at_300_K_per_cm3": 8.5e+20, "valence_top_at": "near k = (0.22, −0.11, 0.54)", "distance_to_the_next_valence_band_eV": 0.0}, "ground_state": {"method": "r²SCAN+rVV10", "program": "dft", "energy_above_hull_meV_per_atom": 18, "magnetic_order": "none"}, "notes_on_the_results": {"notes": ["Holes, whose edge lies at a point near k = (0.22, −0.11, 0.54): 1.27 mₑ in the ab plane and 300 along c, with a harmonic mean of 1.91. Their density-of-states mass, with all bands and valleys, is 10.4 mₑ. At the edge's own wavevector, the next band lies 0.19 eV lower. Among the states within 0.1 eV of the edge, that vertical distance falls to zero.", "With spin–orbit coupling the valence top is at Γ, so the holes' masses may differ from these."]}, "run_times": {"this_property": ["r²SCAN+rVV10 single point with band energies, 2 runs (10 atoms, 32 k-points): 14 s (bands at 35 k-points) and 14 s (bands at 1 k-point) on 4 vCPUs (Intel Xeon).", "r²SCAN+rVV10 single point with band energies, 5 runs (10 atoms, 32 k-points): from 10 s (bands at 271 k-points) to 18 s (bands at 261 k-points) on 16 vCPUs (Intel Xeon), summing to 67 s.", "BoltzTraP2, band interpolation and Boltzmann transport (10 atoms, 6 bands, 798 irreducible k-points): 26 s on 4 vCPUs (AMD EPYC).", "Together these used 21 vCPU-minutes."]}}